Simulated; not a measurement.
{"formula": "Ba2Ag", "space_group": "C2/m", "property": "relaxed structure and formation energy", "method": {"name": "r²SCAN", "program": "dft", "known_error": "On alloys and other crystals with few anions or none in our tests, it missed measured formation enthalpies by 0.05 eV per atom and volumes by 1.5% on average. Its competing phases and elements may have used any of our builds. Put on one zero, their energies agreed within 0.13 meV per atom in nine of ten, but about one magnetic run in fifty ended in another state."}, "notes": ["A learned potential took the relaxation's first steps, and DFT finished it. No distortion of lower symmetry was looked for, except any that an order of spins or orbitals brings, so the crystal may be unstable against one.", "The hull is built from a list of measured and predicted phases of these elements, in the same method. Most of those were relaxed by a learned potential and then loosely by DFT, which in a few left the potential's cell as it was.", "In our tests the cohesive energies of 22 transition metals missed by 0.4 eV per atom on average, and a compound carries its elements' errors in proportion.", "The states at the Fermi level are averaged over about 0.1 eV.", "A label such as Ba1 counts that element's sites, in the structure's order.", "The formation energy is relative to bcc Ba and fcc Ag."], "caution": "Some of these results are doubtful; see the notes after them.", "values": {"formation_energy_eV_per_atom": -0.175, "energy_above_hull_meV_per_atom": 3, "cohesive_energy_eV_per_atom": 2.49, "band_gap_eV": 0.0, "states_at_fermi_level_per_eV_per_atom": 0.97, "unenhanced_sommerfeld_coefficient_mJ_per_K2_per_mol_of_atoms": 2.29, "density_g_per_cm3": 4.57, "volume_Å3_per_atom": 46.31, "magnetic_order": "ferromagnetic", "kind_of_order_is_decided_in_this_method": false, "net_moment_μB_per_formula_unit": 0.16, "dimensions_of_bonding": 3, "is_polar": false, "nearest_neighbours_Å": {"Ag–Ag": 3.02, "Ba–Ag": 3.45}, "neighbours": {"Ba1": "4 Ag (2 at 3.45 and 2 at 3.48 Å) and 10 Ba at 4.21 to 4.77 Å", "Ba2": "3 Ag (2 at 3.53 and 1 at 3.58 Å) and 8 Ba at 4.21 to 4.53 Å", "Ag": "1 Ag at 3.02 Å and 7 Ba at 3.45 to 3.58 Å"}, "lowest_mixture_of_other_formulas": [{"formula": "BaAg", "space_group": "Pnma", "share_of_atoms": 0.667, "formation_energy_eV_per_atom": -0.267, "structure_is_from": "the Materials Project"}, {"formula": "Ba", "share_of_atoms": 0.333}], "energy_above_that_mixture_meV_per_atom": 3}, "structure": {"cell": {"a": 15.395, "b": 4.535, "c": 10.179, "beta": 128.55}, "sites": [["Ba", "4i", 0.0872, 0, 0.3988], ["Ba", "4i", 0.3314, 0, 0.9252], ["Ag", "4i", 0.39, 0, 0.3251]], "relaxed_in": "r²SCAN", "before_relaxation": {"source": "a calculated one from the Alexandria database", "space_group": "C2/m", "cell": {"a": 15.235, "b": 4.587, "c": 10.005, "beta": 126.85}, "sites": [["Ba", "4i", 0.0806, 0, 0.3842], ["Ba", "4i", 0.3254, 0, 0.9164], ["Ag", "4i", 0.3875, 0, 0.3244]]}}, "notes_on_the_results": {"notes": ["Another structure of this formula, one built by analogy with a form of Mg₂Ag, in space group I4/mmm, lies 1 meV per atom below the crystal, which counts as a tie, and its volume is about 6% smaller.", "The magnetic order is undecided, since no order with opposed spins was tried. DFT often gives a metal weak moments that the real one lacks, so this one's may not be real."]}, "run_times": {"relaxation_and_ground_state": ["The learned potential PET-MAD, first guess at the structure, which DFT may not use (6 atoms): 12 s on 4 vCPUs (AMD EPYC).", "r²SCAN single point, 4 runs (6 atoms): from 11 s (135 k-points, light settings) to 34 s (135 k-points, spin-polarised, light settings) on 4 vCPUs (AMD EPYC), summing to 1.7 min.", "r²SCAN relaxation, 4 runs (6 atoms): from 15 s (144 k-points, 7 steps) to 57 s (375 k-points, spin-polarised, 4 steps) on 16 vCPUs (AMD EPYC), summing to 2.3 min.", "r²SCAN single point with band energies (6 atoms, 375 k-points, bands at 241 k-points, spin-polarised): 37 s on 16 vCPUs (AMD EPYC).", "Together these used 54 vCPU-minutes."]}}